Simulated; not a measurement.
{"formula": "As2Te3", "space_group": "C2/m", "property": "spin–orbit splittings at the band edges", "method": {"name": "r²SCAN with spin–orbit coupling", "program": "dft", "known_error": "In our tests on 11 semiconductors with no atom heavier than tellurium, r²SCAN's split-off energies were typically 5% under the measured ones (in Carrier and Wei, arXiv:cond-mat/0403409), while its gaps are usually too narrow, and its spin splittings have had only one test against measurement (Sakano et al., arXiv:1205.3005)."}, "notes": ["The bands, and so the gap, were made self-consistent with spin–orbit coupling, with no atom moved.", "The crystal has an inversion, which with time reversal keeps every level twofold, so no band's spins are split.", "Coordinates of k are in the reciprocal axes of the conventional cell.", "The remaining notes are on the crystal's structure and ground state.", "Without spin–orbit coupling, a narrow gap in r²SCAN+rVV10 of a compound of Sb, Te, Hg or Tl can be too wide as well as too narrow.", "With spin–orbit coupling a gap in r²SCAN+rVV10 is usually too narrow, so it needn't be nearer the real one than the gap without."], "structure": {"cell": {"a": 14.626, "b": 4.022, "c": 9.992, "beta": 94.76}, "sites": [["As", "4i", 0.1181, 0, 0.4388], ["As", "4i", 0.2951, 0, 0.8587], ["Te", "4i", 0.1284, 0, 0.9681], ["Te", "4i", 0.2787, 0, 0.336], ["Te", "4i", 0.4649, 0, 0.7119]], "relaxed_in": "r²SCAN+rVV10", "starting_structure": "a measured one from the Crystallography Open Database"}, "values": {"r²SCAN_gap_without_the_coupling_eV": 0.54, "r²SCAN_gap_with_the_coupling_eV": 0.4, "valence_top_at": "near k = (0.43, 0, −0.44)", "conduction_bottom_at": "zone-boundary point k = (1, 0, −0.5)", "valence_spin_splitting_meV": 0, "valence_spin_splitting_coefficient_α_eV_Å": 0, "conduction_spin_splitting_meV": 0, "conduction_spin_splitting_coefficient_α_eV_Å": 0}, "measured": ["The measured band gap is 0.43 eV, at an unstated temperature, taken here to be of the form with space group C2/m (quoted by Vaney et al., RSC Advances, 2016).", "A measured gap includes the effects of vibrations and of spin–orbit coupling, which usually narrow it, and an optical one is lower again by the exciton's binding. Where the gap is indirect, a value that isn't said to be direct or indirect may be the lowest direct gap.", "Measured: band gap 1.0 eV (monoclinic, 0 K)."], "ground_state": {"method": "r²SCAN+rVV10", "program": "dft", "energy_above_hull_meV_per_atom": 0, "magnetic_order": "none"}, "notes_on_the_results": {"notes": ["Without the coupling, neither edge is a threefold level that lies clear of the other bands, so no split-off energy is given."]}, "run_times": {"this_property": ["r²SCAN single point, 2 runs (10 atoms): 6 s (40 k-points) and 17 s (120 k-points) on 4 vCPUs (AMD EPYC).", "r²SCAN single point with band energies, 3 runs (10 atoms, 96 k-points): from 7 s (bands at 86 k-points) to 10 s (bands at 140 k-points) on 16 vCPUs (AMD EPYC), summing to 25 s.", "r²SCAN single point with band energies, 3 runs (10 atoms, 96 k-points): from 11 s (bands at 10 k-points) to 14 s (bands at 26 k-points) on 4 vCPUs (AMD EPYC), summing to 36 s.", "r²SCAN+SOC single point with band energies (10 atoms, 60 k-points, with a search for the band edges): 7.7 min on 16 vCPUs (Intel Xeon).", "Together these used 2.2 vCPU-hours."]}}